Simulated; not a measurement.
{"formula": "Mg2ScNbN4", "space_group": "P2/m", "property": "relaxed structure and formation energy", "method": {"name": "r²SCAN", "program": "dft", "known_error": "On compounds other than oxides and halides in our tests, it missed measured formation enthalpies by 0.06 eV per atom and volumes by 1.6% on average. Its competing phases and elements may have used one too. Put on one zero, their energies agreed within 0.13 meV per atom in nine of ten, but about one magnetic run in fifty ended in another state."}, "notes": ["A learned potential took the relaxation's first steps, and DFT finished it. No distortion of lower symmetry was looked for, except any that an order of spins or orbitals brings, so the crystal may be unstable against one.", "The hull is built from a list of measured and predicted phases of these elements, in the same method. Most of those were relaxed by a learned potential and then loosely by DFT, which in a few left the potential's cell as it was.", "In our tests the cohesive energies of 22 transition metals missed by 0.4 eV per atom on average, and a compound carries its elements' errors in proportion.", "A label such as Mg1 counts that element's sites, in the structure's order.", "The formation energy is relative to hcp Mg, hcp Sc (ferromagnetic in r²SCAN, unlike the real metal; the moments lower that metal by about 40 meV per Sc atom), bcc Nb and N₂ molecules.", "Our list of phases has no other structure of this formula, so none was compared."], "caution": "Some of these results are doubtful; see the notes after them.", "values": {"formation_energy_eV_per_atom": -1.443, "energy_above_hull_meV_per_atom": 33, "cohesive_energy_eV_per_atom": 5.57, "band_gap_eV": 0.53, "gap_is_direct": true, "least_direct_gap_eV": 0.53, "density_g_per_cm3": 4.71, "volume_Å3_per_atom": 10.68, "magnetic_order": "none", "dimensions_of_bonding": 3, "is_polar": false, "nearest_neighbours_Å": {"Nb–N": 2.09, "Mg–N": 2.2, "Sc–N": 2.2}, "neighbours": {"Mg1": "6 N (4 at 2.27 and 2 at 2.30 Å) [MgN₆ octahedron, angles 87 to 93°]", "Mg2": "6 N (2 at 2.20 and 4 at 2.22 Å) [MgN₆ octahedron, angles 86 to 94°]", "Sc": "6 N at 2.20 Å, 6 Mg (4 at 3.10 and 2 at 3.11 Å), 4 Nb at 3.12 Å and 2 Sc at 3.13 Å [ScN₆ octahedron, angles 85 to 95°]", "Nb": "6 N (2 at 2.09 and 4 at 2.14 Å), 6 Mg (4 at 3.10 and 2 at 3.11 Å), 4 Sc at 3.12 Å and 2 Nb at 3.13 Å [NbN₆ octahedron, angles 86 to 94°]", "N1": "1 Nb at 2.09 Å, 2 Sc at 2.20 Å and 3 Mg (2 at 2.22 and 1 at 2.30 Å)", "N2": "2 Nb at 2.14 Å, 1 Sc at 2.20 Å and 3 Mg (1 at 2.20 and 2 at 2.27 Å)"}, "shortest_distances_of_other_pairs_Å": {"Mg–Mg": 3.12}, "lowest_mixture_of_other_formulas": [{"formula": "Mg2NbN3", "space_group": "C2/c", "share_of_atoms": 0.75, "formation_energy_eV_per_atom": -1.241, "structure_is_from": "the Materials Project"}, {"formula": "ScN", "space_group": "Fm-3m", "share_of_atoms": 0.25, "formation_energy_eV_per_atom": -2.18, "structure_is_from": "the Materials Project"}], "energy_above_that_mixture_meV_per_atom": 33}, "structure": {"cell": {"a": 5.357, "b": 3.126, "c": 5.408, "beta": 109.3}, "sites": [["Mg", "1a", 0, 0, 0], ["Mg", "1f", 0, 0.5, 0.5], ["Sc", "1e", 0.5, 0.5, 0], ["Nb", "1g", 0.5, 0, 0.5], ["N", "2m", 0.2645, 0, 0.7416], ["N", "2n", 0.2653, 0.5, 0.265]], "relaxed_in": "r²SCAN", "before_relaxation": {"source": "a calculated one from the Alexandria database", "space_group": "P2/m", "cell": {"a": 5.401, "b": 3.147, "c": 5.445, "beta": 109.27}, "sites": [["Mg", "1a", 0, 0, 0], ["Mg", "1f", 0, 0.5, 0.5], ["Sc", "1e", 0.5, 0.5, 0], ["Nb", "1g", 0.5, 0, 0.5], ["N", "2m", 0.2636, 0, 0.743], ["N", "2n", 0.264, 0.5, 0.2635]]}}, "notes_on_the_results": {"notes": ["With a gap as narrow as this crystal's, r²SCAN can put the wrong valley lowest, as it does in Ge.", "Through its 6 N, Mg1 shares edges with 6 Mg, 4 Sc and 2 Nb, and corners with 6 Nb. Through its 6 N, Mg2 shares edges with 6 Mg, 2 Sc and 4 Nb, and corners with 6 Sc. Through its 6 N, Sc shares edges with 6 Mg, 2 Sc and 4 Nb, and corners with 6 Mg. Through its 6 N, Nb shares edges with 6 Mg, 4 Sc and 2 Nb, and corners with 6 Mg.", "No moments survive from a start with parallel spins.", "The band gap is direct, at Γ.", "At its size, the gap in r²SCAN is typically 20 to 40% too narrow, by our tests, and can be under half the real one."]}, "run_times": {"relaxation_and_ground_state": ["The learned potential PET-MAD, first guess at the structure, which DFT may not use (8 atoms): 10 s on 4 vCPUs (AMD EPYC).", "r²SCAN single point, 3 runs (8 atoms): from 9 s (120 k-points, spin-polarised) to 16 s (420 k-points) on 4 vCPUs (AMD EPYC), summing to 37 s.", "r²SCAN relaxation (8 atoms, 224 k-points, 6 steps): 7 s on 16 vCPUs (AMD EPYC).", "r²SCAN single point with band energies (8 atoms, 250 k-points, bands at 394 k-points): 8 s on 16 vCPUs (AMD EPYC).", "r²SCAN single point with band energies (8 atoms, 250 k-points, bands at 13 k-points): 8 s on 4 vCPUs (AMD EPYC).", "Together these used 7.7 vCPU-minutes."]}}